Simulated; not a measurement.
{"formula": "BaSnB12", "space_group": "Fm-3m", "property": "effective masses", "method": {"name": "r²SCAN without spin–orbit coupling or phonons, as the bare bands' conductivity masses, averaged over each edge's carriers at 300 K", "program": "The DFT code and BoltzTraP2 26.3.1"}, "notes": ["The distance to the next band is the least at one k-point, among the states within 0.1 eV of the edge."], "caution": "Some of these results are doubtful; see the notes after them.", "structure": {"cell": {"a": 8.462}, "sites": [["Ba", "4a", 0, 0, 0], ["Sn", "4b", 0.5, 0.5, 0.5], ["B", "48g", 0.1021, 0.25, 0.25]], "relaxed_in": "r²SCAN", "starting_structure": "a calculated one from the Alexandria database"}, "values": {"electron_mass_mₑ": 0.3, "electron_density_of_states_mass_mₑ": 0.66, "effective_density_of_conduction_states_at_300_K_per_cm3": 1.3e+19, "conduction_bottom_at": "X", "distance_to_the_next_conduction_band_eV": 1.34, "hole_mass_mₑ": 0.33, "hole_density_of_states_mass_mₑ": 1.2, "effective_density_of_valence_states_at_300_K_per_cm3": 3.4e+19, "valence_top_at": "X", "distance_to_the_next_valence_band_eV": 1.0}, "ground_state": {"method": "r²SCAN", "program": "dft", "energy_above_hull_meV_per_atom": 103, "magnetic_order": "none"}, "notes_on_the_results": {"notes": ["The gap of these bands, 0.50 eV, is well under HSE06's with spin–orbit coupling, 0.86, so a light band's mass is probably too light.", "The remaining notes are on the crystal's structure and ground state.", "At its size, the gap in r²SCAN is typically 20 to 40% too narrow, by our tests, and can be under half the real one."], "on_the_method": {"known_error": "These bands' gap is far from HSE06's, which our tests don't cover, and a light band's mass can then be off by a factor of two or more."}}, "run_times": {"this_property": ["r²SCAN single point with band energies, 2 runs (14 atoms, 6×6×6 k-mesh): 7 s (bands at 20 k-points) and 9 s (bands at 77 k-points) on 4 vCPUs (AMD EPYC).", "r²SCAN single point with band energies, 4 runs (14 atoms, 6×6×6 k-mesh): from 5 s (bands at 168 k-points) to 28 s (bands at 320 k-points) on 16 vCPUs, summing to 48 s.", "BoltzTraP2, band interpolation and Boltzmann transport (14 atoms, 4 bands, 357 irreducible k-points): 12 s on 4 vCPUs (AMD EPYC).", "Together these used 15 vCPU-minutes."]}}